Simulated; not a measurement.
{"formula": "NaCaInBr6", "space_group": "P-31c", "property": "effective masses", "method": {"name": "r²SCAN+rVV10 without spin–orbit coupling or phonons, as the bare bands' conductivity masses, averaged over each edge's carriers at 300 K", "program": "The DFT code and BoltzTraP2 26.3.1", "known_error": "We have no test on bands as narrow as its holes', whose masses depend strongly on the functional, and whose real carriers often hop as small polarons, while in our tests the electrons' masses of 12 semiconductors were 8% off HSE06's."}, "notes": ["A carrier's mass is the harmonic mean over directions.", "The distance to the next band is the least at one k-point, among the states within 0.1 eV of the edge.", "Spin–orbit coupling on its heavy atoms can change the masses markedly.", "The remaining notes are on the crystal's structure and ground state.", "The gap of a halide in r²SCAN+rVV10 is typically 25 to 35% too narrow, by our tests."], "caution": "Some of these results are doubtful; see the notes after them.", "values": {"electron_mass_mₑ": 0.72, "electron_masses_by_direction_mₑ": {"in the ab plane": 0.7, "along c": 0.75}, "electron_density_of_states_mass_mₑ": 0.65, "effective_density_of_conduction_states_at_300_K_per_cm3": 1.3e+19, "conduction_bottom_at": "Γ", "distance_to_the_next_conduction_band_eV": 0.22, "hole_mass_mₑ": 3.1, "hole_masses_by_direction_mₑ": {"in the ab plane": 18, "along c": 1.1}, "hole_density_of_states_mass_mₑ": 6.6, "effective_density_of_valence_states_at_300_K_per_cm3": 4.2e+20, "valence_top_at": "Γ", "distance_to_the_next_valence_band_eV": 0.0}, "structure": {"cell": {"a": 7.073, "c": 12.761}, "sites": [["Na", "2b", 0, 0, 0], ["Ca", "2c", "1/3", "2/3", 0.25], ["In", "2d", "2/3", "1/3", 0.25], ["Br", "12i", 0.0202, 0.3607, 0.6272]], "relaxed_in": "r²SCAN+rVV10", "starting_structure": "a calculated one from the Alexandria database"}, "ground_state": {"method": "r²SCAN+rVV10", "program": "dft", "energy_above_hull_meV_per_atom": 14, "magnetic_order": "none"}, "notes_on_the_results": {"notes": ["A check of the slopes at some points suggests that the interpolation makes the holes about 8% too heavy."]}, "run_times": {"this_property": ["r²SCAN+rVV10 single point with band energies, 5 runs (18 atoms, 32 k-points): from 10 s (bands at 24 k-points) to 55 s (bands at 320 k-points) on 16 vCPUs (Intel Xeon), summing to 2.7 min.", "BoltzTraP2, band interpolation and Boltzmann transport (18 atoms, 12 bands, 387 irreducible k-points): 7 s on 4 vCPUs (AMD EPYC).", "Together these used 43 vCPU-minutes."]}}